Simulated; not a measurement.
{"formula": "RbF", "space_group": "Fm-3m", "property": "refractive index and optical absorption", "method": {"name": "r²SCAN by independent particles, moved to HSE06's gap, without excitons, local fields, phonons or spin–orbit coupling", "program": "dft", "known_error": "In our tests on 54 crystals with direct gaps over 1.2 eV, it missed the refractive index measured below the gap by 3% on average, while Abbe numbers were about a quarter too high, and absorption near the edge was often only half the measured."}, "notes": ["The onsets rest on HSE06's gap, which is too narrow in such halides, and leave out excitons, which lower a real edge and so take back part of that error. In our tests on five, that gap lay from 1.5 eV under the measured edge of absorption to 0.3 above it.", "The remaining notes are on the crystal's structure and ground state.", "The gap of a halide in r²SCAN is typically 25 to 35% too narrow, by our tests."], "structure": {"cell": {"a": 5.635}, "sites": [["Rb", "4a", 0, 0, 0], ["F", "4b", 0.5, 0.5, 0.5]], "relaxed_in": "r²SCAN", "starting_structure": "a measured one from the Crystallography Open Database"}, "values": {"refractive_index_at_long_wavelengths": 1.43, "electronic_permittivity": 2.05, "refractive_index_at_589_nm": 1.44, "abbe_number": 94, "onset_of_direct_absorption_at_1_per_μm_eV": 7.79, "onset_above_band_gap_eV": 0.15, "onset_of_direct_absorption_at_10_per_μm_eV": 8.75, "direct_absorption_at_589_nm_per_μm": 0, "efficiency_of_an_ideal_solar_cell_0.5_μm_thick_by_direct_absorption_percent": 0.0}, "measured": ["The measured optical gap is 9.5 eV, at an unstated temperature, from the lowest absorption peak, taken here to be of the form with space group Fm-3m (quoted by Onishi and Fu, arXiv:2406.06783, 2024).", "The measured electronic permittivity is 1.93 (quoted by Li, Journal of Physical and Chemical Reference Data, 1976).", "The measured refractive index is 1.398, for light of 589 nm, by the immersion method (quoted by Li, Journal of Physical and Chemical Reference Data, 1976).", "A measured optical gap includes the effect of vibrations, which usually narrow it, by as much as 1 eV in the widest gaps. The exciton's binding lowers it too, and only some calculations include that. It can lie above a calculated one where the gap is indirect or forbidden, or where it is read from a Tauc plot, which depends on the kind of transition that is assumed.", "An index that is measured with visible or near-infrared light lies above its long-wavelength limit, and the more so the nearer the light is to the gap.", "Measured: electronic permittivity 1.9 (NaCl type, infrared reflectivity oscillator fit).", "Measured: electronic permittivity 1.93 (NaCl structure, 290 K).", "Measured: electronic permittivity 1.93 (square of refractive index).", "Measured: refractive index 1.396 (at 589 nm, 298 K).", "Measured: refractive index 1.398 (cubic, at 589 nm, 298 K)."], "ground_state": {"method": "r²SCAN", "program": "dft", "energy_above_hull_meV_per_atom": 0, "magnetic_order": "none"}, "notes_on_the_results": {"notes": ["Every transition is moved up by 1.30 eV, which makes the least direct gap 7.78 eV, as in HSE06. The band gap in HSE06 is 7.64 eV, and without phonons nothing is absorbed between the two.", "The transition across r²SCAN's least direct gap, at Γ, is allowed: its Kane energy 2|p|²/m is 4.54 eV, as a mean over polarisations. That is summed over the 3 transitions within about 0.03 eV of the lowest.", "Up to 15 eV, the mean ε₂, smoothed, has peaks of 1.3 at 11.6 eV and 1.6 at 13.3 eV."]}, "run_times": {"this_property": ["HSE06 single point with band energies (2 atoms, 5×5×5 k-mesh, bands at 3 k-points): 5 s on 16 vCPUs (AMD EPYC).", "r²SCAN single point with independent-particle optics, 2 runs (2 atoms, 7×7×7 k-mesh): 2 s (1 k-point for the optics, 7 empty bands) and 4 s (10 empty bands) on 4 vCPUs (AMD EPYC).", "Together these used 1.7 vCPU-minutes."]}}